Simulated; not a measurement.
{"step": "NO* → N* + O*", "face": "Ru(10-11)", "about": "Part of a network of reactions for the thermal atomic layer deposition of Ru on itself. The slab was cut from the crystal at rev-vdW-DF2's lattice (a = 2.711, c = 4.276 Å), and is 6.5 Å thick, with its lowest 50% of atoms held. In rev-vdW-DF2 its surface energy is 10% above that of the lowest face that was tried, (0001). In rev-vdW-DF2's tests of this slab with Cl, CO and an adatom, a finer k-mesh than the energies' moved an energy of adsorption by up to 0.02 eV (1.0%), a wider cell (where the site was the same) by 0.008 eV (0.4%), and more held layers by 0.09 eV (4.8%), where the percentages are of those energies' mean size.", "method": "Plane-wave PAW DFT in our DFT code. rev-vdW-DF2 made the structures and vibrations, from starts that learned potentials proposed, and r²SCAN+rVV10, optB88-vdW and RPBE are single points on those structures. optB88-vdW is close kin to rev-vdW-DF2, so their agreement shows little, and RPBE has no dispersion, so it binds large fragments too weakly. A star marks what is adsorbed. Each fragment is alone in its cell on a clean face, where a film that grows is crowded and rough. Energies are electronic, with no zero-point energy unless they say so. The slab is Ru56, with its lowest 28 atoms held, in a cell of 0.93 nm² by 20 Å, with a dipole correction. Its k-mesh is 2×2 shifted for structures and 3×3 for energies, which are extrapolated from a Gaussian smearing of 0.2 eV. Each energy had a search for lower electronic states. rev-vdW-DF2's also tested for a magnet, and the other methods have spin only where it found one. Wavenumbers are with the slab held still, so by the reduced mass the stretch of a bond to one of its atoms is too low, by up to about half where that atom is much the lighter. Reactants and products are each at their lowest found, and apart, from runs that aren't among those timed here. Atoms count as bonded within 1.22 times the sum of their covalent radii plus 0.1 Å, and hollows of different stacking aren't told apart.", "search": "The learned potential PET-MAD began 18 scans and 40 guesses with the bonds half made, and refined the lowest, which it also tried at 24 other places. Another learned potential climbed from 32 copies of the lowest tops. DFT tried 4 of the lowest paths, and a lower one may exist. Moves between sites and conformers are taken to be faster than the step. One calculator jumped between all these structures, which is the likely cause of any warning on its trajectory's energy.", "known_errors": ["Against 15 barriers of small molecules on Ru, Rh, Ir and NiAl, derived from measurements (three are those of functionals that match molecular beams, one of them RPBE), the mean absolute error was 0.41 eV (46% of the mean size) in rev-vdW-DF2, 0.50 (55%) in r²SCAN+rVV10, 0.35 (39%) in optB88-vdW and 0.16 (18%) in RPBE. On average rev-vdW-DF2 put the 7 from the gas 0.56 eV (77%) too low, the 5 splittings on the surface 0.29 eV (31%) too low and the 3 recombinations 0.28 eV (22%) too high. In rev-vdW-DF2, 29 differences between them of over 0.2 eV (0.87 on average) were 58% off, and 86% had the right sign. So rev-vdW-DF2 missed our pass mark (0.2 eV and 25%, with differences under 50% off and 85% right in sign). RPBE met it. Trends between faces are barely tested. No measured case had a halogen, a precursor or a large ligand, or was on Mo or a silicide.", "A random 162 steps were searched again on PET-MAD alone, about three times as hard and from another seed. In rev-vdW-DF2 its top was over 0.1 eV lower (about 14% of a typical barrier) in 24, and that much higher in 11. Only 10 of the lower ones were converged saddles that lead to the products, and those were at most 0.5 eV lower.", "As a test of the program alone, VASP made r²SCAN+rVV10 single points on the same structures for 1099 steps of smaller fragments without spin. Its barriers differed from our DFT code's by a mean 0.004 eV (0.6% of their mean size), and by at most 0.03."], "outcome": "The top is a saddle that was converged on DFT's forces, with a negative curvature along its mode. DFT relaxations from its two sides gave the structures before and after it. Those could stop at 0.05 eV/Å, so either may be a shelf and no true minimum.", "top_above_the_reactants_eV": {"rev-vdW-DF2": 0.14, "r²SCAN+rVV10": 0.19, "optB88-vdW": 0.12, "RPBE": 0.16, "range": "0.07 eV, 46% of their mean size (0.07 eV without RPBE)"}, "reaction_energy_eV": {"rev-vdW-DF2": -2.21, "r²SCAN+rVV10": -2.35, "optB88-vdW": -2.18, "RPBE": -2.16, "range": "0.19 eV, 9% of their mean size (0.17 eV without RPBE)", "signs": "agree"}, "rates": {"about": "By transition-state theory, at kT/h over the highest in free energy of the top and the two sides, with no tunnelling, diffusion or count of equivalent paths. Where two fragments meet, a constant is per site, and is to be multiplied by both coverages. The adsorbate's atoms vibrate harmonically on a rigid slab, with imaginary modes and those under 50 cm⁻¹ raised to that, which understates the entropy of what is loosely bound.", "°C": [200, 300, 400], "forward": {"rev-vdW-DF2_zero_point_change_to_the_top_eV": -0.04, "rev-vdW-DF2_prefactor_over_the_top_at_300_°C_per_s": "8.5e+12", "log10_rate_constant_per_s": {"rev-vdW-DF2": [11.8, 12.0, 12.2], "r²SCAN+rVV10": [11.2, 11.6, 11.8], "optB88-vdW": [12.0, 12.2, 12.3], "RPBE": [11.6, 11.9, 12.1], "range": [0.8, 0.6, 0.5], "range_without_RPBE": [0.8, 0.6, 0.5]}}, "backward": {"rev-vdW-DF2_zero_point_change_to_the_top_eV": -0.01, "rev-vdW-DF2_prefactor_over_the_top_at_300_°C_per_s": "5.9e+12", "log10_rate_constant_per_s": {"rev-vdW-DF2": [-12.2, -7.8, -4.8], "r²SCAN+rVV10": [-14.2, -9.5, -6.1], "optB88-vdW": [-11.6, -7.3, -4.3], "RPBE": [-11.8, -7.5, -4.5], "range": [2.6, 2.2, 1.8], "range_without_RPBE": [2.6, 2.2, 1.8]}}}, "in_rev-vdW-DF2": {"apart": {"NO*": "N to 2 Ru; O to 2 Ru", "N*": "N to 4 Ru", "O*": "O to 3 Ru"}, "along_the_path": {"before": {"eV_against_the_top_on_the_structures_mesh": -0.15, "parting_N1–O2_Å": 1.38, "bonded": "N to 2 Ru; O to 2 Ru"}, "top": {"eV_against_the_top_on_the_structures_mesh": 0.0, "parting_N1–O2_Å": 1.68, "bonded": "N to 2 Ru; O to 2 Ru"}, "after": {"eV_against_the_top_on_the_structures_mesh": -1.89, "parting_N1–O2_Å": 4.08, "bonded": "N to 3 Ru; O to 3 Ru"}}, "at_the_top": {"bonds_to_the_slab_Å": {"N1–Ru(s)": [1.91, 1.91], "O2–Ru(s)": [2.04, 2.04]}, "own_bonds_Å": {"N1–O2": 1.68}, "bader_charge_e": -1.16, "bader_charges_e": {"N1": -0.52, "O2": -0.64}, "work_function_eV": {"clean": 5.2, "with_it": 5.43}, "d_band_centre_of_the_bonded_atoms_when_clean_eV": -1.38, "largest_move_of_a_slab_atom_Å": 0.12, "wavenumbers_cm-1": "469i 260 357 447 488 515", "structure_Å": "N1 0.00 0.00 1.23; O2 1.68 0.00 1.24; Ru(s) -0.56 -1.43 0.08; Ru(s) -0.56 1.43 0.08; Ru(s) 2.08 1.37 -0.21; Ru(s) 2.08 -1.38 -0.21"}}, "run_times": ["a search for a fragment's poses with the learned potential PET-MAD (58 atoms): 107 s on 16 vCPUs (Intel Xeon).", "a search for a step's saddles with the learned potential PET-MAD (58 atoms): 545 s on 16 vCPUs (AMD EPYC).", "rev-vdW-DF2 search for a saddle and its ends in our DFT code, with the learned potential PET-MAD choosing the steps, 2 runs (58 atoms): 512 to 575 s each on 16 vCPUs (AMD EPYC, Intel Xeon).", "rev-vdW-DF2 relaxation of a slab in our DFT code (56 atoms): 27 s on 16 vCPUs (AMD EPYC).", "rev-vdW-DF2 single point on a slab in our DFT code, with a search for lower electronic states, 3 runs (56 to 58 atoms): 19 to 235 s each on 16 vCPUs (AMD EPYC, Intel Xeon).", "r²SCAN+rVV10 single point on a slab in our DFT code, with a search for lower electronic states, 2 runs (56 to 58 atoms): 122 to 228 s each on 16 vCPUs (AMD EPYC, Intel Xeon).", "optB88-vdW single point on a slab in our DFT code, with a search for lower electronic states, 2 runs (56 to 58 atoms): 26 to 114 s each on 16 vCPUs (AMD EPYC, Intel Xeon).", "RPBE single point on a slab in our DFT code, with a search for lower electronic states, 2 runs (56 to 58 atoms): 19 to 40 s each on 16 vCPUs (AMD EPYC, Intel Xeon).", "searches for saddles and their ends with a learned potential, and not DFT (58 atoms): 9 s on one shared H100.", "rev-vdW-DF2 force constants of an adsorbate by finite differences in our DFT code (58 atoms): 368 s on 16 vCPUs (Intel Xeon)."]}